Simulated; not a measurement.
{"formula": "MoTe4Br", "space_group": "P-1", "property": "refractive index and optical absorption", "method": {"name": "r²SCAN+rVV10 by independent particles, moved to HSE06's gap, without excitons, local fields, phonons or spin–orbit coupling", "program": "dft", "known_error": "In our tests on 54 crystals with direct gaps over 1.2 eV, it missed the refractive index measured below the gap by 3% on average, while Abbe numbers were about a quarter too high, and absorption near the edge was often only half the measured."}, "notes": ["Local fields would lower the index and the absorption most for light polarised perpendicular to its layers. In our tests on four layered semiconductors, that index less the one within the layers was 0.2 to 0.6 too high, so a large birefringence may be half the real one, and a small one many times too small or of the wrong sign. If p, d or f levels of Te form a band edge, spin–orbit coupling mixes them, which can brighten a weak or forbidden transition, though not one that parity forbids, and can shrink the spread between polarisations.", "The onsets share the error of HSE06's gap. We have no test on such crystals, and in our tests on other compounds of early transition metals HSE06 was usually wider than the measured gap, mostly an edge of absorption, by 0.4 to 1.0 eV.", "Coordinates of k are in the reciprocal axes of the conventional cell.", "The remaining notes are on the crystal's structure and ground state.", "Without spin–orbit coupling, a narrow gap in r²SCAN+rVV10 of a compound of Sb, Te, Hg or Tl can be too wide as well as too narrow."], "caution": "Some of these results are doubtful; see the notes after them.", "values": {"refractive_index_at_long_wavelengths": 3.37, "electronic_permittivity": 11.4, "refractive_index_at_589_nm": 4.27, "refractive_index_at_589_nm_by_polarisation": {"at 23° from b": 3.8, "at 3° from a": 4.17, "at 47° from c": 4.81}, "birefringence_at_long_wavelengths": 0.488, "birefringence_at_589_nm": 1.007, "abbe_number": null, "onset_of_direct_absorption_at_1_per_μm_eV": 1.4, "onset_above_band_gap_eV": 0.08, "onset_of_direct_absorption_at_10_per_μm_eV": 1.94, "direct_absorption_at_589_nm_per_μm": 17, "efficiency_of_an_ideal_solar_cell_0.5_μm_thick_by_direct_absorption_percent": 30.3}, "structure": {"cell": {"a": 6.848, "b": 7.882, "c": 7.962, "alpha": 112.76, "beta": 102.87, "gamma": 101.44}, "sites": [["Mo", "2i", 0.2177, 0.5001, 0.4985], ["Te", "2i", 0.0354, 0.3851, 0.7283], ["Te", "2i", 0.1214, 0.8311, 0.6748], ["Te", "2i", 0.3895, 0.3578, 0.1906], ["Te", "2i", 0.4611, 0.2625, 0.5646], ["Br", "2i", 0.2561, 0.901, 0.083]], "relaxed_in": "r²SCAN+rVV10", "starting_structure": "a calculated one from the Materials Project"}, "ground_state": {"method": "r²SCAN+rVV10", "program": "dft", "energy_above_hull_meV_per_atom": 0, "magnetic_order": "none"}, "notes_on_the_results": {"notes": ["Every transition is moved up by 0.37 eV, which makes the least direct gap 1.37 eV, as in HSE06. The band gap in HSE06 is 1.32 eV, and without phonons nothing is absorbed between the two.", "The transition across r²SCAN+rVV10's least direct gap, at the zone-boundary point k = (0, 0.5, −0.5), is weak: its Kane energy 2|p|²/m is 0.87 eV, as a mean over polarisations. The first transition at that point whose mean Kane energy is 1 eV or more lies 1.50 eV higher.", "Some polarisation reaches 1 per μm at 1.37 eV, and at 1.57 eV all of them do, a spread of 0.20 eV. The first polarisation lies at 46° from b and the last at 36° from c, 77° apart.", "Up to 8 eV, the mean ε₂, smoothed, has a peak of 16 at 3.5 eV.", "Light of 589 nm lies above the direct gap, so the index there is the real part of a complex one, which we haven't tested and which can change fast with the wavelength. The mean index doesn't rise from 656 nm to 486, where it is 4.16 and 4.14, so it has no Abbe number.", "Sunlight (AM1.5G) offers 35.5 mA/cm² above the band gap of 1.32 eV, of which a film 500 nm thick on a mirror, with no reflection at its front, absorbs 32.4 by direct transitions. With only the radiative loss of a perfect absorber with that gap, a film's efficiency would be 30.3%.", "Spin–orbit coupling, which is left out, narrows the least direct gap by 0.05 eV, and may move the onsets by as much."]}, "run_times": {"this_property": ["HSE06 single point with band energies (12 atoms, 48 k-points, bands at 9 k-points): 26 s on 32 vCPUs (AMD EPYC).", "HSE06 single point (12 atoms, 48 k-points): 66 s on 32 vCPUs (AMD EPYC).", "r²SCAN+rVV10 single point with independent-particle optics (12 atoms, 100 k-points, 75 empty bands): 21 min on 4 vCPUs (Intel Xeon 6975P-C).", "r²SCAN+rVV10 single point with independent-particle optics (12 atoms, 100 k-points, 1 k-point for the optics, 30 empty bands): 71 s on 16 vCPUs (AMD EPYC 7R43).", "Together these used 2.5 vCPU-hours."]}}